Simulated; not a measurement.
{"formula": "K2CaCuCl5", "space_group": "Cmc2_1", "property": "spin–orbit splittings at the band edges", "method": {"name": "r²SCAN with spin–orbit coupling", "program": "dft", "known_error": "In our tests on 11 semiconductors with no atom heavier than tellurium, r²SCAN's split-off energies were typically 5% under the measured ones (in Carrier and Wei, arXiv:cond-mat/0403409), while its gaps are usually too narrow, and its spin splittings have had only one test against measurement (Sakano et al., arXiv:1205.3005)."}, "notes": ["The bands, and so the gap, were made self-consistent with spin–orbit coupling, with no atom moved.", "Coordinates of k are in the reciprocal axes of the conventional cell.", "The remaining notes are on the crystal's structure and ground state.", "r²SCAN binds monovalent Cu in halides too weakly against divalent Cu and the metal, by 0.3 to 0.5 eV for each Cu atom in our tests against measurement. So it makes the real CuCl, CuBr and CuI unstable, and halides with less Cu too stable.", "r²SCAN+rVV10 puts Cu's and Ag's filled d levels too high, so such a compound's gap is typically 1 to 2 eV too narrow, and can close."], "values": {"r²SCAN_gap_without_the_coupling_eV": 2.79, "r²SCAN_gap_with_the_coupling_eV": 2.71, "valence_top_at": "near k = (0.03, 0, 0)", "conduction_bottom_at": "Γ", "valence_spin_splitting_meV": 24, "valence_spin_splitting_coefficient_α_eV_Å": 0.28, "conduction_spin_splitting_meV": 0, "conduction_spin_splitting_coefficient_α_eV_Å": "under 0.05"}, "structure": {"cell": {"a": 4.026, "b": 17.697, "c": 12.688}, "sites": [["K", "4a", 0, 0.1127, 0], ["K", "4a", 0, 0.1266, 0.3657], ["Ca", "4a", 0, 0.1996, 0.6744], ["Cu", "4a", 0, 0.4671, 0.2437], ["Cl", "4a", 0, 0.0438, 0.6599], ["Cl", "4a", 0, 0.2958, 0.0291], ["Cl", "4a", 0, 0.3077, 0.3208], ["Cl", "4a", 0, 0.3513, 0.6811], ["Cl", "4a", 0, 0.5023, 0.4129]], "relaxed_in": "r²SCAN+rVV10", "starting_structure": "a calculated one from the Alexandria database"}, "ground_state": {"method": "r²SCAN+rVV10", "program": "dft", "energy_above_hull_meV_per_atom": 11, "magnetic_order": "none"}, "notes_on_the_results": {"notes": ["Without the coupling, neither edge is a threefold level that lies clear of the other bands, so no split-off energy is given.", "Spins at the valence edge: the band's two branches lie 24 meV apart. The edge lies 0.043 Å⁻¹ from Γ, where time reversal makes them meet, and 3.8 meV higher than the band there. Near Γ they part by 2αk, with a linear coefficient α of 0.28 eV Å along [1 0 0] and next to nothing across it. The spins keep mostly to one axis, along [0 1 0]. Their component along it makes up 100% of their squared length, with each direction of k weighted by its splitting squared. Rashba's pattern makes up 50% of the spins' squared length, with the same weights.", "Spins at the conduction edge: the band's two branches lie within 1 meV of each other. Near Γ they have no splitting that is linear in k, or one with a coefficient under 0.05 eV Å. The fit gives about 0.010, which is too small to be resolved here."]}, "run_times": {"this_property": ["r²SCAN single point (18 atoms, 24 k-points): 25 s on 4 vCPUs (Intel Xeon).", "r²SCAN single point (18 atoms, 120 k-points): 10 s on 16 vCPUs (AMD EPYC).", "r²SCAN single point with band energies (18 atoms, 24 k-points, bands at 48 k-points): 23 s on 16 vCPUs (Intel Xeon).", "r²SCAN single point with band energies (18 atoms, 24 k-points, bands at 4 k-points): 25 s on 4 vCPUs (Intel Xeon).", "r²SCAN+SOC single point with band energies (18 atoms, 24 k-points, with a search for the band edges over many further k-points): 2.4 min on 16 vCPUs (Intel Xeon).", "Together these used 51 vCPU-minutes."]}}